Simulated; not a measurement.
{"formula": "MgSiP2", "space_group": "I-42d", "property": "the band gap as a Kohn–Sham gap plus an explicit derivative discontinuity", "method": {"name": "the GLLB-SC potential, starting from the crystal as relaxed in r²SCAN", "program": "GPAW 26.7.0", "run_in": "GLLB-SC", "in_general": "Kuisma and colleagues' potential (2010) models exact exchange, and jumps when an electron is added. It runs self-consistently on the ground state's structure, in any antiferromagnetic order, without spin–orbit coupling. Against measured gaps (Tran and Blaha's list, 2017), at measured cells, ours err by 0.35 eV without bias for 29 common s–p semiconductors. They average 0.8 eV too high for 19 wide-gap insulators, and 0.9 too low for four copper(I) compounds. GPAW gives the levels and the discontinuity, and our own scripts find the band edges. Any check in JDFTx uses pseudopotentials from an atomic solver of our own, since it can't read GPAW's files."}, "structure": {"cell": {"a": 5.721, "c": 10.195}, "sites": [["Mg", "4a", 0, 0, 0], ["Si", "4b", 0, 0, 0.5], ["P", "8d", 0.2927, 0.25, 0.125]], "relaxed_in": "r²SCAN", "starting_structure": "a calculated one from the Open Quantum Materials Database"}, "values": {"band_gap_in_GLLB-SC_in_eV": 2.48, "excess_of_the_least_direct_gap_over_the_band_gap_in_GLLB-SC_in_eV": 0}, "notes_on_the_results": {"notes": ["Band gap in GLLB-SC, by GPAW, on the structure that r²SCAN gave: 2.48 eV, direct, at Γ.", "The Kohn–Sham levels lie 1.64 eV apart, and the derivative discontinuity raises the empty ones by 0.84 eV.", "Band gap in r²SCAN itself, by our DFT code in the ground state: 1.62 eV, direct, at Γ."]}, "run_times": {"this_calculation": ["GPAW, GLLB-SC ground state and band-edge search (8 atoms, 75 k-points): 75 s on 16 vCPUs (AMD EPYC)."]}}